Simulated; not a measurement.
{"formula": "Ir5CuGa4", "space_group": "P4/mmm", "property": "relaxed structure and formation energy", "method": {"name": "r²SCAN", "program": "our DFT code", "known_error": "On alloys and other crystals with few anions or none in our tests, it missed measured formation enthalpies by 0.05 eV per atom and volumes by 1.5% on average. Its competing phases and elements may have used any of our builds. Put on one zero, their energies agreed within 0.13 meV per atom in nine of ten, but about one magnetic run in fifty ended in another state."}, "notes": ["A learned potential took the relaxation's first steps, and DFT finished it. No distortion of lower symmetry was looked for, except any that an order of spins or orbitals brings, so the crystal may be unstable against one.", "The values with spin–orbit coupling rest on a further run, with no atom moved. All the others leave it out. In our tests on six compounds, our DFT code and VASP differed by 0.01 eV per atom on average in the coupling's effect on the formation energy.", "The hull is built from a list of measured and predicted phases of these elements, in the same method. Most of those were relaxed by a learned potential and then loosely by DFT, which in a few left the potential's cell as it was.", "In our tests the cohesive energies of 22 transition metals missed by 0.4 eV per atom on average, and a compound carries its elements' errors in proportion.", "The states at the Fermi level are averaged over about 0.1 eV.", "A label such as Ir1 counts that element's sites, in the structure's order.", "The formation energy is relative to fcc Ir, fcc Cu and α-Ga.", "Our list of phases has no other structure of this formula, so none was compared."], "values": {"formation_energy_eV_per_atom": -0.344, "energy_above_hull_meV_per_atom": 36, "cohesive_energy_eV_per_atom": 5.43, "band_gap_eV": 0.0, "states_at_fermi_level_per_eV_per_atom": 0.26, "unenhanced_sommerfeld_coefficient_mJ_per_K2_per_mol_of_atoms": 0.61, "density_g_per_cm3": 15.88, "volume_Å3_per_atom": 13.63, "magnetic_order": "none", "formation_energy_with_spin_orbit_eV_per_atom": -0.32, "band_gap_with_spin_orbit_eV": 0.0, "states_at_fermi_level_with_spin_orbit_per_eV_per_atom": 0.27, "dimensions_of_bonding": 3, "is_polar": false, "nearest_neighbours_Å": {"Ir–Ga": 2.54, "Ir–Cu": 2.61}, "neighbours": {"Ir1": "8 Ga at 2.63 Å and 6 Ir (2 at 2.99 and 4 at 3.02 Å)", "Ir2": "8 Ga (4 at 2.59 and 4 at 2.68 Å) and 6 Ir (2 at 2.99 and 4 at 3.02 Å)", "Ir3": "4 Ga at 2.54 Å, 4 Cu at 2.61 Å and 6 Ir (1 at 2.99, 1 at 3.00 and 4 at 3.02 Å)", "Cu": "8 Ir at 2.61 Å, 2 Ga at 2.88 Å and 4 Cu at 3.02 Å", "Ga1": "8 Ir (4 at 2.59 and 4 at 2.63 Å) and 6 Ga (4 at 3.02, 1 at 3.06 and 1 at 3.08 Å)", "Ga2": "8 Ir (4 at 2.54 and 4 at 2.68 Å), 1 Cu at 2.88 Å and 5 Ga (4 at 3.02 and 1 at 3.08 Å)"}, "lowest_mixture_of_other_formulas": [{"formula": "Ir6CuGa5", "space_group": "Cmmm", "share_of_atoms": 0.96, "formation_energy_eV_per_atom": -0.396, "structure_is_by_analogy": true}, {"formula": "Cu", "share_of_atoms": 0.02}, {"formula": "Ir", "share_of_atoms": 0.02}], "energy_above_that_mixture_meV_per_atom": 36}, "structure": {"cell": {"a": 3.018, "c": 14.966}, "sites": [["Ir", "1a", 0, 0, 0], ["Ir", "2g", 0, 0, 0.2], ["Ir", "2g", 0, 0, 0.3997], ["Cu", "1d", 0.5, 0.5, 0.5], ["Ga", "2h", 0.5, 0.5, 0.1022], ["Ga", "2h", 0.5, 0.5, 0.3078]], "relaxed_in": "r²SCAN", "before_relaxation": {"source": "a calculated one from the Alexandria database", "space_group": "P4/mmm", "cell": {"a": 3.047, "c": 15.175}, "sites": [["Ir", "1a", 0, 0, 0], ["Ir", "2g", 0, 0, 0.2005], ["Ir", "2g", 0, 0, 0.4001], ["Cu", "1d", 0.5, 0.5, 0.5], ["Ga", "2h", 0.5, 0.5, 0.1023], ["Ga", "2h", 0.5, 0.5, 0.3079]]}}, "notes_on_the_results": {"notes": ["The relaxed crystal is itself among the listed phases, one from Alexandria.", "No lower state came from starting with parallel spins.", "Its electrons could fill whole bands, but these overlap the next by at least 1.58 eV."]}, "run_times": {"relaxation_and_ground_state": ["The learned potential PET-MAD, first guess at the structure, which DFT may not use (10 atoms): 11 s on 4 vCPUs (Intel Xeon).", "Our DFT code, r²SCAN single point, 5 runs (10 atoms): from 8 s (256 k-points, light settings) to 21 s (256 k-points, spin-polarised, light settings) on 4 vCPUs (AMD EPYC), summing to 70 s.", "Our DFT code, r²SCAN relaxation (10 atoms, 288 k-points, 5 steps): 19 s on 4 vCPUs (AMD EPYC).", "Our DFT code, r²SCAN relaxation (10 atoms, 676 k-points, 4 steps): 9 s on 16 vCPUs (AMD EPYC).", "Our DFT code, r²SCAN single point with band energies (10 atoms, 324 k-points, bands at 169 k-points): 9 s on 16 vCPUs (AMD EPYC).", "Our DFT code, r²SCAN single point with density of states (10 atoms, 162 k-points, 1,296-point k-mesh for the density of states): 19 s on 4 vCPUs (AMD EPYC).", "Our DFT code, r²SCAN+SOC single point with density of states (10 atoms, 162 k-points, 1,296-point k-mesh for the density of states): 23 s on 16 vCPUs (AMD EPYC).", "Together these used 19 vCPU-minutes."]}}